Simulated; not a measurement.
{"material": "amorphous C₄₃Si₃₆H₂₁ at 2.476 g/cm³", "nominal_atomic_percent": {"C": 43.0, "H": 21.0, "Si": 36.0}, "how_its_cells_were_made": "Learned potentials (NEPs) cooled 6 melts of about 114 atoms (starting temperature 3400 to 4000 K) at 8.5 to 120 K/ps, at the stated density. Of several coolings of each, the amorphous one of lowest energy was annealed by the learned potential PET-MAD. The amorphous ones were 6 from the NEP fitted to PBEsol. VASP, in r²SCAN+rVV10 without spin, then relaxed each glass's atoms at 0 K. Springs hindered gas molecules from forming while it was hot. The density is an input. So fast a quench leaves far more dangling bonds than a real film has, and the composition may really crystallise or unmix.", "cell": "Number 3 of 6. One cell's values scatter about the glass's.", "atoms_in_the_cell": {"C": 49, "H": 24, "Si": 41}, "structure": {"method": "A learned potential's quench, last relaxed in r²SCAN+rVV10 by our DFT code.", "cubic_cell_side_angstrom": 10.577, "positions_angstrom": {"C": [[9.27, 2.46, 7.76], [6.75, 9.28, 9.98], [5.92, 1.33, 8.4], [6.53, 3.79, 7.36], [4.39, 5.53, 6.04], [0.81, 6.15, 4.21], [8.25, 2.3, 3.24], [1.25, 7.39, 9.57], [1.88, 2.38, 9.02], [5.08, 9.17, 6.65], [1.01, 0.06, 7.87], [2.6, 3.63, 4.16], [0.1, 7.08, 1.79], [4.48, 4.47, 9.33], [3.35, 9.43, 4.11], [6.1, 6.51, 0.44], [4.01, 7.41, 9.09], [6.59, 3.82, 4.54], [7.67, 4.63, 9.62], [3.73, 1.38, 6.26], [2.24, 7.74, 6.52], [5.14, 1.29, 3.42], [0.18, 1.1, 2.38], [4.9, 6.76, 5.13], [6.17, 3.79, 1.61], [3.05, 6.55, 1.64], [7.61, 8.6, 5.05], [8.99, 8.23, 4.37], [8.8, 9.83, 7.65], [1.31, 1.79, 10.11], [10.23, 3.35, 4.77], [1.43, 4.59, 6.98], [9.97, 6.54, 7.01], [8.72, 4.99, 1.58], [3.61, 3.95, 3.04], [1.01, 4.09, 1.85], [6.93, 1.07, 5.87], [10.0, 9.84, 10.49], [9.07, 5.3, 6.82], [9.75, 0.44, 5.39], [5.51, 6.56, 3.62], [8.4, 5.4, 3.04], [10.57, 4.75, 9.69], [9.0, 7.34, 9.86], [4.1, 2.84, 6.53], [3.09, 4.77, 10.04], [2.07, 9.0, 3.33], [9.19, 2.29, 0.43], [6.44, 6.77, 7.86]], "H": [[1.04, 0.45, 2.53], [9.43, 7.47, 6.84], [4.88, 8.56, 1.75], [1.18, 9.35, 3.87], [4.5, 0.12, 10.45], [2.15, 9.81, 10.33], [9.78, 8.37, 5.11], [4.21, 4.79, 3.37], [10.51, 10.24, 5.23], [4.01, 2.12, 1.07], [4.19, 9.25, 3.42], [3.5, 0.27, 8.62], [8.18, 10.53, 1.81], [6.4, 7.21, 3.61], [6.83, 9.1, 0.49], [2.39, 2.54, 4.21], [5.4, 0.44, 2.78], [6.92, 8.91, 4.25], [1.06, 9.68, 7.34], [9.57, 9.12, 7.3], [2.06, 9.51, 2.36], [9.17, 9.04, 3.66], [6.53, 1.17, 0.48], [4.76, 8.96, 7.68]], "Si": [[2.95, 4.2, 5.95], [0.98, 10.55, 9.76], [4.75, 2.72, 2.22], [6.73, 1.99, 4.24], [5.52, 4.03, 5.92], [2.56, 1.06, 7.77], [0.9, 4.32, 3.76], [3.72, 8.28, 5.58], [4.72, 5.94, 7.95], [9.15, 3.42, 9.48], [3.79, 0.66, 4.54], [4.87, 7.07, 1.88], [0.44, 2.47, 1.09], [2.44, 7.87, 8.25], [9.85, 1.67, 3.95], [5.98, 4.67, 10.5], [9.66, 6.73, 3.43], [10.3, 6.42, 8.86], [6.51, 5.02, 3.15], [7.96, 6.07, 0.19], [1.03, 6.39, 6.12], [9.39, 0.52, 1.15], [8.12, 10.21, 5.92], [8.5, 3.97, 4.29], [7.54, 5.22, 7.85], [8.53, 9.14, 9.37], [5.88, 7.65, 9.49], [5.4, 0.43, 6.79], [8.05, 3.19, 1.6], [5.89, 0.37, 9.97], [10.46, 8.05, 0.24], [6.28, 7.74, 6.22], [1.66, 4.22, 8.91], [10.46, 5.25, 1.02], [2.76, 4.66, 1.44], [5.05, 3.04, 8.21], [9.95, 0.76, 7.3], [2.83, 6.64, 10.35], [7.39, 2.18, 7.36], [1.69, 7.2, 2.81], [10.16, 3.83, 6.6]]}}, "density": {"method": "It's an input.", "g_per_cm3": 2.48}, "pressure": {"method": "The static pressure at that density, in r²SCAN+rVV10 by our DFT code.", "known_error": "It was within 1.5 GPa of VASP's in 19 films. It depends on the quench, and isn't a prediction of a deposited film's stress.", "gpa": -2.9}, "thermal_conductivity": {"method": "Calculated by the harmonic theory of Allen and Feldman, in r²SCAN+rVV10 without spin, by our plane-wave PAW DFT code. That relaxed the cell's atoms again at its volume, to 0.003 eV/Å, and found its force constants by perturbation theory, at 500 eV and the k-point (¼, ¼, ¼). They were interpolated to 4×4×4 wavevectors, with the long-ranged forces of the Born charges. A mode's diffusivity sums its couplings to the others by the heat flux, and we gave that sum's delta function a Gaussian's standard deviation of 1.9 meV, which is four spacings of the lower half of the modes. The modes have Bose–Einstein statistics, and the structure is frozen at every temperature. Anharmonicity, the long free paths of sound waves, any electrons' heat and a film's interfaces are left out.", "known_error": "It failed its check, and can read far too low. For 17 films of silicon nitride, silicon and carbon at room temperature, it gave a median 0.7 of the measured value, and 0.4 to 1.0 for eight in ten. It told them apart no better than one constant does. Hydrogenated silicon came out at a third of the measured value, and a bulk diamond-like carbon at under a tenth. Three carbon films read 0.8 to 1.5 at room temperature, and 0.4 to 0.9 at 100 K.", "cautions": ["Some of these results are doubtful; see the notes after them."], "at_300_k_w_per_m_k": 1.12, "along_x_y_and_z_at_300_k_w_per_m_k": [1.16, 0.974, 1.24], "by_temperature_w_per_m_k": {"100 K": 0.436, "150 K": 0.694, "200 K": 0.885, "250 K": 1.02, "300 K": 1.12, "400 K": 1.25, "500 K": 1.32, "600 K": 1.36}, "notes_on_the_results": {"cautions": ["In this cell, halving or doubling the Gaussian changes the value at 100 K by 22%."]}}, "dielectric_response": {"method": "Perturbation theory in r²SCAN+rVV10 by our DFT code, on a shifted 2×2×2 mesh, with the ions' part from the harmonic modes at Γ. One soft mode can dominate that part in a cell.", "known_error": "These weren't checked against measurements, and defect levels in a quenched cell's gap can inflate them. In 16 cells the electronic constant was a median 7% above that of a method in VASP, and the static one 11%.", "electronic_dielectric_constant": 6.34, "static_dielectric_constant": 9.21, "mean_born_charges_e": {"C": -2.03, "H": -0.17, "Si": 2.52}}, "run_times": ["r²SCAN+rVV10 relaxation, perturbation theory with a field and Allen–Feldman sums in our DFT code (114 atoms): 565 s on 16 vCPUs (AMD EPYC)."]}